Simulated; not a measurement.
{"formula": "Fe2CrTi3(PO4)6", "space_group": "P1", "property": "infrared spectrum", "method": {"name": "r²SCAN+U (U = 2.5 eV on Fe, 1 eV on Cr and 1.4 eV on Ti), from the harmonic vibrations at Γ and the Born charges, with those charges from Berry phases, and with the electronic permittivity in HSE06", "program": "dft", "known_error": "In our tests of r²SCAN on 200 measured infrared and Raman lines of 41 crystals, half of the frequencies were within 1.6% and nine in ten within 7%, soft ones worst, but no intensity was compared with a measurement; none of those tests was on a magnet."}, "notes": ["In our tests HSE06's electronic permittivity was 5% below the measured one in MnO, and 7 to 25% below PBEsol+U's in four oxides.", "By symmetry, the optical modes are 105A, seen in both Raman and infrared spectra.", "Only a few kinds of bond are examined in naming a mode's motion, so it may also stretch others.", "The lines are at their harmonic, transverse frequencies. Stability away from Γ wasn't calculated. Intensities are areas, averaged over directions and for a mole of the formula as it's written. A relative one has the largest as 100. Only the main shares of the kinetic energy are given.", "The remaining notes are on the crystal's structure and ground state.", "In our tests on oxides, the gap in r²SCAN with a U missed measured ones by 0.5 eV on average, and was about as often too wide as too narrow.", "r²SCAN+U can choose the wrong magnetic order, or give one to a crystal that really has none.", "With a U, an order of the d orbitals can distort a crystal far more than it really does."], "caution": "The crystal's structure or ground state is in some doubt; see the notes after the results.", "structure": {"cell": {"a": 8.428, "b": 8.503, "c": 8.503, "alpha": 60.65, "beta": 60.88, "gamma": 60.9}, "sites": [["Fe", "1a", 0, 0, 0], ["Fe", "1a", 0.4968, 0.4983, 0.4992], ["Cr", "1a", 0.639, 0.6397, 0.64], ["Ti", "1a", 0.1444, 0.1458, 0.1462], ["Ti", "1a", 0.3585, 0.3583, 0.3572], ["Ti", "1a", 0.8554, 0.8542, 0.8538], ["P", "1a", 0.0376, 0.4564, 0.7521], ["P", "1a", 0.2523, 0.9543, 0.5466], ["P", "1a", 0.4543, 0.7526, 0.0346], ["P", "1a", 0.5479, 0.2516, 0.9554], ["P", "1a", 0.7521, 0.0359, 0.4549], ["P", "1a", 0.9526, 0.5455, 0.2528], ["O", "1a", 0.0049, 0.3827, 0.1853], ["O", "1a", 0.0605, 0.2615, 0.9148], ["O", "1a", 0.0888, 0.9327, 0.7415], ["O", "1a", 0.1083, 0.5122, 0.316], ["O", "1a", 0.1838, 0.0055, 0.3839], ["O", "1a", 0.2344, 0.4503, 0.593], ["O", "1a", 0.2564, 0.9138, 0.0589], ["O", "1a", 0.3135, 0.1108, 0.5128], ["O", "1a", 0.3854, 0.1817, 0.0067], ["O", "1a", 0.4106, 0.7594, 0.5555], ["O", "1a", 0.4498, 0.5923, 0.2282], ["O", "1a", 0.4885, 0.6949, 0.8766], ["O", "1a", 0.5137, 0.3123, 0.1116], ["O", "1a", 0.5535, 0.4116, 0.7617], ["O", "1a", 0.5932, 0.2305, 0.4472], ["O", "1a", 0.6129, 0.8266, 0.9857], ["O", "1a", 0.6943, 0.8776, 0.4881], ["O", "1a", 0.7444, 0.0887, 0.935], ["O", "1a", 0.7559, 0.5526, 0.4115], ["O", "1a", 0.8243, 0.9867, 0.6143], ["O", "1a", 0.8804, 0.4901, 0.6915], ["O", "1a", 0.9142, 0.0617, 0.2588], ["O", "1a", 0.9334, 0.7391, 0.0884], ["O", "1a", 0.9881, 0.6153, 0.8235]], "relaxed_in": "r²SCAN+U (U = 2.5 eV on Fe, 1 eV on Cr and 1.4 eV on Ti)", "starting_structure": "a calculated one from the Materials Project"}, "values": {"infrared_active_lines": 105, "strongest_line_cm-1": 947, "its_intensity_km_per_mol": 5169, "total_intensity_km_per_mol": 41010, "highest_polar_longitudinal_frequency_cm-1": 1252, "lines": [{"frequency_cm-1": 98, "symmetry": "A", "relative_intensity": 0, "raman_active": true, "kinetic_energy": "O 83%", "motion": "turns PO₄ groups"}, {"frequency_cm-1": 103, "symmetry": "A", "relative_intensity": 0, "raman_active": true, "kinetic_energy": "O 82%", "motion": "turns PO₄ groups"}, {"frequency_cm-1": 107, "symmetry": "A", "relative_intensity": 0, "raman_active": true, "kinetic_energy": "O 80%"}, {"frequency_cm-1": 109, "symmetry": "A", "relative_intensity": 0, "raman_active": true, "kinetic_energy": "O 81%", "motion": "turns PO₄ groups"}, {"frequency_cm-1": 110, "symmetry": "A", "relative_intensity": 0, "raman_active": true, "kinetic_energy": "O 94%", "motion": "turns PO₄ groups"}, {"frequency_cm-1": 127, "symmetry": "A", "relative_intensity": 0, "raman_active": true, "kinetic_energy": "Fe 73%, O 18%"}, {"frequency_cm-1": 128, "symmetry": "A", "relative_intensity": 0, "raman_active": true, "kinetic_energy": "Fe 45%, O 42%"}, {"frequency_cm-1": 130, "symmetry": "A", "relative_intensity": 0, "raman_active": true, "kinetic_energy": "Fe 80%"}, {"frequency_cm-1": 137, "symmetry": "A", "relative_intensity": 3, "raman_active": true, "kinetic_energy": "Fe 81%"}, {"frequency_cm-1": 140, "symmetry": "A", "relative_intensity": 3, "raman_active": true, "kinetic_energy": "Fe 72%, O 19%"}, {"frequency_cm-1": 148, "symmetry": "A", "relative_intensity": 0, "raman_active": true, "kinetic_energy": "O 90%", "motion": "turns PO₄ groups"}, {"frequency_cm-1": 155, "symmetry": "A", "relative_intensity": 0, "raman_active": true, "kinetic_energy": "O 60%, P 19%, Ti 16%"}, {"frequency_cm-1": 160, "symmetry": "A", "relative_intensity": 0, "raman_active": true, "kinetic_energy": "O 57%, P 21%, Ti 18%", "motion": "shifts PO₄ groups"}, {"frequency_cm-1": 167, "symmetry": "A", "relative_intensity": 0, "raman_active": true, "kinetic_energy": "O 65%, P 19%"}, {"frequency_cm-1": 173, "symmetry": "A", "relative_intensity": 0, "raman_active": true, "kinetic_energy": "O 53%, Ti 21%, P 20%", "motion": "shifts PO₄ groups"}, {"frequency_cm-1": 178, "symmetry": "A", "relative_intensity": 3, "raman_active": true, "kinetic_energy": "O 56%, Ti 24%"}, {"frequency_cm-1": 182, "symmetry": "A", "relative_intensity": 2, "raman_active": true, "kinetic_energy": "O 55%, Ti 24%"}, {"frequency_cm-1": 187, "symmetry": "A", "relative_intensity": 0, "raman_active": true, "kinetic_energy": "O 60%, P 18%", "motion": "shifts PO₄ groups"}, {"frequency_cm-1": 200, "symmetry": "A", "relative_intensity": 0, "raman_active": true, "kinetic_energy": "O 65%, Ti 21%"}, {"frequency_cm-1": 202, "symmetry": "A", "relative_intensity": 0, "raman_active": true, "kinetic_energy": "O 63%, Ti 19%"}, {"frequency_cm-1": 203, "symmetry": "A", "relative_intensity": 1, "raman_active": true, "kinetic_energy": "O 57%, Fe 31%"}, {"frequency_cm-1": 219, "symmetry": "A", "relative_intensity": 3, "raman_active": true, "kinetic_energy": "O 59%, P 19%"}, {"frequency_cm-1": 220, "symmetry": "A", "relative_intensity": 9, "raman_active": true, "kinetic_energy": "O 52%, Fe 32%"}, {"frequency_cm-1": 224, "symmetry": "A", "relative_intensity": 0, "raman_active": true, "kinetic_energy": "O 67%, P 23%", "motion": "shifts PO₄ groups"}, {"frequency_cm-1": 228, "symmetry": "A", "relative_intensity": 0, "raman_active": true, "kinetic_energy": "O 71%", "motion": "turns PO₄ groups"}, {"frequency_cm-1": 238, "symmetry": "A", "relative_intensity": 1, "raman_active": true, "kinetic_energy": "O 72%", "motion": "turns PO₄ groups"}, {"frequency_cm-1": 243, "symmetry": "A", "relative_intensity": 2, "raman_active": true, "kinetic_energy": "O 81%"}, {"frequency_cm-1": 245, "symmetry": "A", "relative_intensity": 2, "raman_active": true, "kinetic_energy": "O 84%"}, {"frequency_cm-1": 248, "symmetry": "A", "relative_intensity": 0, "raman_active": true, "kinetic_energy": "O 86%", "motion": "turns PO₄ groups"}, {"frequency_cm-1": 250, "symmetry": "A", "relative_intensity": 3, "raman_active": true, "kinetic_energy": "O 83%"}, {"frequency_cm-1": 255, "symmetry": "A", "relative_intensity": 0, "raman_active": true, "kinetic_energy": "O 82%"}, {"frequency_cm-1": 258, "symmetry": "A", "relative_intensity": 0, "raman_active": true, "kinetic_energy": "O 72%, P 23%", "motion": "shifts PO₄ groups"}, {"frequency_cm-1": 266, "symmetry": "A", "relative_intensity": 0, "raman_active": true, "kinetic_energy": "O 55%, Fe 25%"}, {"frequency_cm-1": 267, "symmetry": "A", "relative_intensity": 0, "raman_active": true, "kinetic_energy": "O 88%", "motion": "turns PO₄ groups"}, {"frequency_cm-1": 273, "symmetry": "A", "relative_intensity": 0, "raman_active": true, "kinetic_energy": "O 83%"}, {"frequency_cm-1": 281, "symmetry": "A", "relative_intensity": 1, "raman_active": true, "kinetic_energy": "O 63%, Ti 19%"}, {"frequency_cm-1": 286, "symmetry": "A", "relative_intensity": 4, "raman_active": true, "kinetic_energy": "O 74%"}, {"frequency_cm-1": 288, "symmetry": "A", "relative_intensity": 2, "raman_active": true, "kinetic_energy": "O 66%, Ti 17%"}, {"frequency_cm-1": 289, "symmetry": "A", "relative_intensity": 1, "raman_active": true, "kinetic_energy": "O 53%, Ti 28%"}, {"frequency_cm-1": 316, "symmetry": "A", "relative_intensity": 0, "raman_active": true, "kinetic_energy": "O 59%, Ti 33%"}, {"frequency_cm-1": 337, "symmetry": "A", "relative_intensity": 0, "raman_active": true, "kinetic_energy": "O 61%, Ti 20%"}, {"frequency_cm-1": 343, "symmetry": "A", "relative_intensity": 2, "raman_active": true, "kinetic_energy": "O 58%, Ti 29%"}, {"frequency_cm-1": 346, "symmetry": "A", "relative_intensity": 8, "raman_active": true, "kinetic_energy": "O 61%, Cr 22%"}, {"frequency_cm-1": 350, "symmetry": "A", "relative_intensity": 7, "raman_active": true, "kinetic_energy": "O 61%, Ti 18%, Cr 17%"}, {"frequency_cm-1": 360, "symmetry": "A", "relative_intensity": 20, "raman_active": true, "kinetic_energy": "O 58%, Ti 23%"}, {"frequency_cm-1": 361, "symmetry": "A", "relative_intensity": 24, "raman_active": true, "kinetic_energy": "O 56%, Ti 24%, Cr 15%"}, {"frequency_cm-1": 365, "symmetry": "A", "relative_intensity": 14, "raman_active": true, "kinetic_energy": "O 63%, Ti 30%"}, {"frequency_cm-1": 366, "symmetry": "A", "relative_intensity": 33, "raman_active": true, "kinetic_energy": "O 62%, Ti 25%"}, {"frequency_cm-1": 370, "symmetry": "A", "relative_intensity": 3, "raman_active": true, "kinetic_energy": "O 64%, Ti 25%"}, {"frequency_cm-1": 376, "symmetry": "A", "relative_intensity": 2, "raman_active": true, "kinetic_energy": "O 75%"}, {"frequency_cm-1": 384, "symmetry": "A", "relative_intensity": 35, "raman_active": true, "kinetic_energy": "O 74%, Ti 15%", "motion": "bends PO₄ groups"}, {"frequency_cm-1": 386, "symmetry": "A", "relative_intensity": 29, "raman_active": true, "kinetic_energy": "O 83%", "motion": "bends PO₄ groups"}, {"frequency_cm-1": 389, "symmetry": "A", "relative_intensity": 39, "raman_active": true, "kinetic_energy": "O 45%, Ti 45%"}, {"frequency_cm-1": 432, "symmetry": "A", "relative_intensity": 0, "raman_active": true, "kinetic_energy": "O 94%", "motion": "bends PO₄ groups"}, {"frequency_cm-1": 439, "symmetry": "A", "relative_intensity": 0, "raman_active": true, "kinetic_energy": "O 86%", "motion": "bends PO₄ groups"}, {"frequency_cm-1": 441, "symmetry": "A", "relative_intensity": 0, "raman_active": true, "kinetic_energy": "O 93%", "motion": "bends PO₄ groups"}, {"frequency_cm-1": 445, "symmetry": "A", "relative_intensity": 0, "raman_active": true, "kinetic_energy": "O 92%", "motion": "bends PO₄ groups"}, {"frequency_cm-1": 447, "symmetry": "A", "relative_intensity": 0, "raman_active": true, "kinetic_energy": "O 93%", "motion": "bends PO₄ groups"}, {"frequency_cm-1": 449, "symmetry": "A", "relative_intensity": 0, "raman_active": true, "kinetic_energy": "O 75%, Ti 17%", "motion": "bends PO₄ groups"}, {"frequency_cm-1": 459, "symmetry": "A", "relative_intensity": 0, "raman_active": true, "kinetic_energy": "O 95%", "motion": "bends PO₄ groups"}, {"frequency_cm-1": 463, "symmetry": "A", "relative_intensity": 0, "raman_active": true, "kinetic_energy": "O 97%", "motion": "bends PO₄ groups"}, {"frequency_cm-1": 466, "symmetry": "A", "relative_intensity": 1, "raman_active": true, "kinetic_energy": "O 90%", "motion": "bends PO₄ groups"}, {"frequency_cm-1": 482, "symmetry": "A", "relative_intensity": 0, "raman_active": true, "kinetic_energy": "O 84%", "motion": "bends PO₄ groups"}, {"frequency_cm-1": 529, "symmetry": "A", "relative_intensity": 0, "raman_active": true, "kinetic_energy": "O 60%, P 39%", "motion": "bends PO₄ groups"}, {"frequency_cm-1": 531, "symmetry": "A", "relative_intensity": 0, "raman_active": true, "kinetic_energy": "O 61%, P 38%", "motion": "bends PO₄ groups"}, {"frequency_cm-1": 535, "symmetry": "A", "relative_intensity": 0, "raman_active": true, "kinetic_energy": "O 61%, P 35%", "motion": "bends PO₄ groups"}, {"frequency_cm-1": 538, "symmetry": "A", "relative_intensity": 0, "raman_active": true, "kinetic_energy": "O 62%, P 34%", "motion": "bends PO₄ groups"}, {"frequency_cm-1": 546, "symmetry": "A", "relative_intensity": 1, "raman_active": true, "kinetic_energy": "O 59%, P 37%", "motion": "bends PO₄ groups"}, {"frequency_cm-1": 552, "symmetry": "A", "relative_intensity": 0, "raman_active": true, "kinetic_energy": "O 56%, P 38%", "motion": "bends PO₄ groups"}, {"frequency_cm-1": 555, "symmetry": "A", "relative_intensity": 1, "raman_active": true, "kinetic_energy": "O 59%, P 36%", "motion": "bends PO₄ groups"}, {"frequency_cm-1": 558, "symmetry": "A", "relative_intensity": 2, "raman_active": true, "kinetic_energy": "O 56%, P 35%", "motion": "bends PO₄ groups"}, {"frequency_cm-1": 562, "symmetry": "A", "relative_intensity": 0, "raman_active": true, "kinetic_energy": "O 57%, P 34%", "motion": "bends PO₄ groups"}, {"frequency_cm-1": 563, "symmetry": "A", "relative_intensity": 0, "raman_active": true, "kinetic_energy": "O 62%, P 29%", "motion": "bends PO₄ groups"}, {"frequency_cm-1": 569, "symmetry": "A", "relative_intensity": 0, "raman_active": true, "kinetic_energy": "O 63%, P 27%", "motion": "bends PO₄ groups"}, {"frequency_cm-1": 578, "symmetry": "A", "relative_intensity": 0, "raman_active": true, "kinetic_energy": "O 57%, P 29%", "motion": "bends PO₄ groups"}, {"frequency_cm-1": 638, "symmetry": "A", "relative_intensity": 24, "raman_active": true, "kinetic_energy": "O 58%, P 39%", "motion": "bends PO₄ groups"}, {"frequency_cm-1": 661, "symmetry": "A", "relative_intensity": 0, "raman_active": true, "kinetic_energy": "O 61%, P 29%", "motion": "bends PO₄ groups"}, {"frequency_cm-1": 665, "symmetry": "A", "relative_intensity": 0, "raman_active": true, "kinetic_energy": "O 61%, P 29%", "motion": "bends PO₄ groups"}, {"frequency_cm-1": 672, "symmetry": "A", "relative_intensity": 0, "raman_active": true, "kinetic_energy": "O 61%, P 29%", "motion": "bends PO₄ groups"}, {"frequency_cm-1": 675, "symmetry": "A", "relative_intensity": 0, "raman_active": true, "kinetic_energy": "O 61%, P 29%", "motion": "bends PO₄ groups"}, {"frequency_cm-1": 699, "symmetry": "A", "relative_intensity": 0, "raman_active": true, "kinetic_energy": "O 67%, P 22%", "motion": "bends PO₄ groups"}, {"frequency_cm-1": 937, "symmetry": "A", "relative_intensity": 66, "raman_active": true, "kinetic_energy": "O 64%, P 36%", "motion": "stretches P–O antisymmetrically"}, {"frequency_cm-1": 942, "symmetry": "A", "relative_intensity": 47, "raman_active": true, "kinetic_energy": "O 64%, P 36%", "motion": "stretches P–O antisymmetrically"}, {"frequency_cm-1": 947, "symmetry": "A", "relative_intensity": 100, "raman_active": true, "kinetic_energy": "O 64%, P 35%", "motion": "stretches P–O antisymmetrically"}, {"frequency_cm-1": 953, "symmetry": "A", "relative_intensity": 10, "raman_active": true, "kinetic_energy": "O 64%, P 35%", "motion": "stretches P–O antisymmetrically"}, {"frequency_cm-1": 958, "symmetry": "A", "relative_intensity": 9, "raman_active": true, "kinetic_energy": "O 61%, P 39%", "motion": "stretches P–O antisymmetrically"}, {"frequency_cm-1": 965, "symmetry": "A", "relative_intensity": 11, "raman_active": true, "kinetic_energy": "O 63%, P 37%", "motion": "stretches P–O antisymmetrically"}, {"frequency_cm-1": 969, "symmetry": "A", "relative_intensity": 44, "raman_active": true, "kinetic_energy": "O 63%, P 37%", "motion": "stretches P–O antisymmetrically"}, {"frequency_cm-1": 973, "symmetry": "A", "relative_intensity": 10, "raman_active": true, "kinetic_energy": "O 63%, P 36%", "motion": "stretches P–O antisymmetrically"}, {"frequency_cm-1": 997, "symmetry": "A", "relative_intensity": 44, "raman_active": true, "kinetic_energy": "O 69%, P 31%", "motion": "stretches P–O antisymmetrically"}, {"frequency_cm-1": 1000, "symmetry": "A", "relative_intensity": 7, "raman_active": true, "kinetic_energy": "O 65%, P 35%", "motion": "stretches P–O antisymmetrically"}, {"frequency_cm-1": 1018, "symmetry": "A", "relative_intensity": 9, "raman_active": true, "kinetic_energy": "O 87%", "motion": "stretches P–O"}, {"frequency_cm-1": 1022, "symmetry": "A", "relative_intensity": 0, "raman_active": true, "kinetic_energy": "O 88%", "motion": "stretches P–O"}, {"frequency_cm-1": 1025, "symmetry": "A", "relative_intensity": 12, "raman_active": true, "kinetic_energy": "O 89%", "motion": "stretches P–O"}, {"frequency_cm-1": 1029, "symmetry": "A", "relative_intensity": 5, "raman_active": true, "kinetic_energy": "O 85%", "motion": "stretches P–O"}, {"frequency_cm-1": 1040, "symmetry": "A", "relative_intensity": 3, "raman_active": true, "kinetic_energy": "O 89%", "motion": "stretches P–O"}, {"frequency_cm-1": 1057, "symmetry": "A", "relative_intensity": 0, "raman_active": true, "kinetic_energy": "O 93%", "motion": "stretches P–O"}, {"frequency_cm-1": 1065, "symmetry": "A", "relative_intensity": 0, "raman_active": true, "kinetic_energy": "O 66%, P 34%", "motion": "stretches P–O antisymmetrically"}, {"frequency_cm-1": 1100, "symmetry": "A", "relative_intensity": 22, "raman_active": true, "kinetic_energy": "O 69%, P 30%", "motion": "stretches P–O antisymmetrically"}, {"frequency_cm-1": 1106, "symmetry": "A", "relative_intensity": 22, "raman_active": true, "kinetic_energy": "O 68%, P 32%", "motion": "stretches P–O antisymmetrically"}, {"frequency_cm-1": 1118, "symmetry": "A", "relative_intensity": 4, "raman_active": true, "kinetic_energy": "O 67%, P 33%", "motion": "stretches P–O antisymmetrically"}, {"frequency_cm-1": 1141, "symmetry": "A", "relative_intensity": 16, "raman_active": true, "kinetic_energy": "O 68%, P 32%", "motion": "stretches P–O antisymmetrically"}, {"frequency_cm-1": 1142, "symmetry": "A", "relative_intensity": 15, "raman_active": true, "kinetic_energy": "O 69%, P 31%", "motion": "stretches P–O antisymmetrically"}, {"frequency_cm-1": 1172, "symmetry": "A", "relative_intensity": 12, "raman_active": true, "kinetic_energy": "O 68%, P 32%", "motion": "stretches P–O antisymmetrically"}, {"frequency_cm-1": 1223, "symmetry": "A", "relative_intensity": 29, "raman_active": true, "kinetic_energy": "O 65%, P 34%", "motion": "stretches P–O antisymmetrically"}]}, "ground_state": {"method": "r²SCAN+U", "program": "dft", "energy_above_hull_meV_per_atom": 4, "magnetic_order": "ferrimagnetic", "kind_of_order_is_decided_in_this_method": false}, "notes_on_the_results": {"notes": ["The Born charges, as means over directions and each element's atoms, are 2.74 for Fe, 3.58 for Cr, 4.87 for Ti, 4.05 for P and −2.00 for O. A line's dipole needn't follow from the mean Born charges, since their principal values run from 1.95 to 4.17 for Fe, from 2.60 to 5.64 for Ti, from 2.03 to 5.05 for P and from −4.54 to −0.80 for O.", "The remaining notes are on the crystal's structure and ground state.", "The crystal's structure is within 0.1 Å of space group R3.", "The crystal's relaxation began in space group R3 with 36 atoms in the primitive cell, and didn't keep that symmetry.", "The magnetic order is undecided, since the lowest states are too close to rank with confidence."]}, "run_times": {"this_property": ["r²SCAN+U finite-difference Γ-point phonons with their ground state (36 atoms, 108 k-points, spin-polarised): 8.8 h on 16 vCPUs (Intel Xeon).", "r²SCAN+U single point with Berry-phase polarisation, 217 runs (36 atoms, 5×5×5 k-mesh, spin-polarised): 1.8 to 7.5 min each on 16 vCPUs, summing to 16 h.", "HSE06 single point (36 atoms, 3×3×3 k-mesh, spin-polarised): 5.0 h on 16 vCPUs (Intel Xeon).", "HSE06 DFPT permittivity and Born charges with their ground state, with its SCF unconverged (36 atoms, 3×3×3 k-mesh, spin-polarised): 2.3 min on 32 vCPUs (Intel Xeon).", "HSE06 DFPT permittivity and Born charges with their ground state (36 atoms, 3×3×3 k-mesh, spin-polarised): 5.9 h on 32 vCPUs (Intel Xeon).", "Together these used 662 vCPU-hours."]}}